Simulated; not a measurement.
{"material": "monolayer SnSe on Rh(100)", "family": "contacts to monolayer semiconductors", "design": {"channel": "SnSe", "contact": "Rh", "face": "(100)"}, "system": "monolayer SnSe on Rh(100)", "channel": "SnSe", "contact": "Rh", "contact_structure": "fcc", "contact_face": "(100)", "method": "One unstrained sheet on a slab of the contact, relaxed in r²SCAN+rVV10 by our DFT code, with 0.1 eV of Gaussian smearing, from a structure that the learned potential PET-MAD had chosen and relaxed. The free sheet's HSE06 band edges, with spin–orbit shifts from r²SCAN in VASP, are placed by the electrostatic potential at the sheet's innermost atoms. The values are the cells' weighted mean.", "check_against_measurements": {"summary": "Against published spectra of 18 monolayers on clean conductors (such as those of Bruix et al.), hole barriers were 0.20 eV off (root mean square, and 0.64 at worst), and the change from one channel to another 0.13 eV off, while three monolayer transistors' electron barriers (Xing et al. and Liu et al.) were 0.16 to 0.63 eV under the calculated ones. The change from one contact to another is much less sure: in those spectra it was 0.23 eV off, no better than predicting no change (0.20), and in devices, mostly of thicker flakes that were calculated as one sheet, it was 0.34 eV off against 0.42, a gain that rests on one laboratory's series, with only 5 of 14 large calculated changes measured at half their size or more. One more measured contact gave no result, as its relaxation didn't settle. A later comparison, with one spectrum each of MoSSe, WSSe, PtTe₂, phosphorene, arsenene and PbI₂ (such as that of Sakano et al.), was worse: their hole barriers were 0.38 eV off (0.73 for phosphorene), and a change of channel 0.41 eV, against 0.73 for predicting none. Beyond those, only the dichalcogenides of Mo and W, PtSe₂, InSe and GaSe were compared. The other properties, the metallic compounds and most of the other contacts weren't.", "properties": {"electron barrier": {"bar": "missed, with an error of 0.23 eV in a change of contact in spectra, against 0.20 for predicting no change, though it met the bar in devices and, over all the spectra, for a change of channel", "least_change_taken_as_resolved": "0.45 eV"}, "hole barrier": {"bar": "missed, with an error of 0.23 eV in a change of contact in spectra, against 0.20 for predicting no change, though it met the bar in devices and, over all the spectra, for a change of channel", "least_change_taken_as_resolved": "0.45 eV"}}, "failed": {"a barrier's change between two contacts, against spectra": "an error in a change of 0.23 eV, against a bar of 0.40 and 0.20 for predicting no change, though it beat that against devices"}}, "limits": "This is an ideal, clean and static contact to an undoped sheet, unlike a metal that is evaporated straight onto one. The free sheet's edges are moved rigidly, which leaves out the contact's screening of the gap and the mixing of their states. Barriers read from transistors can be far lower. Only pure Fe, Co and Ni have spin, and no charge density wave is looked for, though a contact's free top layer can relax into one. The sheet can shift one thin slab's work function by up to about 0.3 eV.", "caution": "Some of these results are doubtful; see the notes after them.", "definitions": "The electron barrier is the sheet's conduction edge less the Fermi level, and the hole barrier the Fermi level less its valence edge. The spacing is between the two facing planes of atoms. The work of separation parts the two without letting either relax.", "free_sheet": {"structure": "puckered", "lattice_A": [4.163, 4.5], "ionisation_energy_eV": 4.752, "electron_affinity_eV": 3.206}, "values": {"electron_barrier_eV": 0.386, "hole_barrier_eV": 1.159, "work_function_of_slab_underside_eV": 5.201, "vacuum_level_change_on_adding_sheet_eV": -1.203, "rigid_work_of_separation_J_per_m2": 3.193, "spacing_between_outer_planes_A": 1.951}, "cells": [{"contact_thickness": "5 planes", "contact_strains": [0.0325, -0.0269], "area_A2": 93.68, "weight": 0.5, "values": {"electron_barrier_eV": 0.391, "hole_barrier_eV": 1.154, "work_function_of_slab_underside_eV": 5.212, "vacuum_level_change_on_adding_sheet_eV": -1.208, "rigid_work_of_separation_J_per_m2": 3.203, "spacing_between_outer_planes_A": 1.951}, "largest_force_eV_per_A": 0.015, "structure_from_learned_potential": {"cell_A": [[4.163, 4.5, 0.0], [-12.489, 9.0, 0.0], [0.0, 0.0, 27.066]], "symbols": ["Sn", "Sn", "Se", "Se", "Sn", "Sn", "Se", "Se", "Sn", "Sn", "Se", "Se", "Sn", "Sn", "Se", "Se", "Sn", "Sn", "Se", "Se", "Rh", "Rh", "Rh", "Rh", "Rh", "Rh", "Rh", "Rh", "Rh", "Rh", "Rh", "Rh", "Rh", "Rh", "Rh", "Rh", "Rh", "Rh", "Rh", "Rh", "Rh", "Rh", "Rh", "Rh", "Rh", "Rh", "Rh", "Rh", "Rh", "Rh", "Rh", "Rh", "Rh", "Rh", "Rh", "Rh", "Rh", "Rh", "Rh", "Rh", "Rh", "Rh", "Rh", "Rh", "Rh", "Rh", "Rh", "Rh", "Rh", "Rh", "Rh", "Rh", "Rh", "Rh", "Rh", "Rh", "Rh", "Rh", "Rh", "Rh", "Rh", "Rh", "Rh", "Rh", "Rh"], "positions_A": [[-7.469, 15.073, 16.36], [-5.456, 16.631, 19.369], [-7.701, 15.096, 19.019], [-5.497, 17.491, 16.715], [-4.641, 9.171, 16.791], [-1.666, 12.084, 19.268], [-3.682, 10.486, 20.066], [-2.512, 11.27, 16.416], [-4.15, 14.056, 16.368], [-1.554, 16.604, 19.501], [-4.002, 14.263, 18.993], [-1.879, 16.155, 16.671], [0.454, 5.593, 16.88], [2.642, 7.847, 19.539], [0.607, 6.028, 19.574], [2.63, 8.129, 16.75], [0.408, 10.012, 16.4], [2.649, 12.503, 19.451], [0.32, 10.053, 19.09], [2.639, 12.177, 16.67], [-8.95, 7.608, 14.551], [-9.944, 10.04, 14.435], [-4.478, 3.779, 14.542], [-5.433, 6.212, 14.422], [-6.396, 8.621, 14.775], [-7.312, 11.102, 14.51], [-0.059, -0.054, 14.514], [-0.992, 2.426, 14.606], [-1.9, 4.872, 14.47], [-2.934, 7.306, 14.665], [-3.849, 9.701, 14.392], [1.564, 3.48, 14.593], [0.653, 5.894, 14.367], [-5.604, 10.385, 12.615], [-10.728, 8.308, 12.615], [-1.121, 6.577, 12.615], [-2.082, 9.0, 12.615], [-7.205, 6.924, 12.615], [-8.166, 9.347, 12.615], [-9.127, 11.77, 12.615], [2.402, 5.193, 12.615], [-2.722, 3.116, 12.615], [-3.683, 5.539, 12.615], [-4.644, 7.962, 12.615], [0.801, 1.731, 12.615], [-0.16, 4.154, 12.615], [-6.405, 8.654, 10.72], [-7.366, 11.078, 10.72], [-1.921, 4.846, 10.72], [-2.882, 7.27, 10.72], [-3.843, 9.693, 10.72], [-8.967, 7.616, 10.72], [-9.928, 10.039, 10.72], [1.601, 3.462, 10.72], [0.64, 5.885, 10.72], [-4.483, 3.808, 10.72], [-5.444, 6.231, 10.72], [-8.326, 13.501, 10.72], [-0.961, 2.423, 10.72], [-7.205, 6.924, 8.814], [-8.166, 9.347, 8.814], [-2.722, 3.116, 8.814], [-3.683, 5.539, 8.814], [-4.644, 7.962, 8.814], [-5.604, 10.385, 8.814], [-10.728, 8.308, 8.814], [0.801, 1.731, 8.814], [-0.16, 4.154, 8.814], [-1.121, 6.577, 8.814], [-2.082, 9.0, 8.814], [-9.127, 11.77, 8.814], [2.402, 5.193, 8.814], [-3.843, 9.693, 7.0], [-8.967, 7.616, 7.0], [0.64, 5.885, 7.0], [-4.483, 3.808, 7.0], [-5.444, 6.231, 7.0], [-6.405, 8.654, 7.0], [-7.366, 11.078, 7.0], [-12.489, 9.0, 7.0], [-0.961, 2.423, 7.0], [-1.921, 4.846, 7.0], [-2.882, 7.27, 7.0], [-9.928, 10.039, 7.0], [1.601, 3.462, 7.0]]}, "structure_after_dft": {"cell_A": [[4.163, 4.5, 0.0], [-12.489, 9.0, 0.0], [0.0, 0.0, 27.066]], "symbols": ["Sn", "Sn", "Se", "Se", "Sn", "Sn", "Se", "Se", "Sn", "Sn", "Se", "Se", "Sn", "Sn", "Se", "Se", "Sn", "Sn", "Se", "Se", "Rh", "Rh", "Rh", "Rh", "Rh", "Rh", "Rh", "Rh", "Rh", "Rh", "Rh", "Rh", "Rh", "Rh", "Rh", "Rh", "Rh", "Rh", "Rh", "Rh", "Rh", "Rh", "Rh", "Rh", "Rh", "Rh", "Rh", "Rh", "Rh", "Rh", "Rh", "Rh", "Rh", "Rh", "Rh", "Rh", "Rh", "Rh", "Rh", "Rh", "Rh", "Rh", "Rh", "Rh", "Rh", "Rh", "Rh", "Rh", "Rh", "Rh", "Rh", "Rh", "Rh", "Rh", "Rh", "Rh", "Rh", "Rh", "Rh", "Rh", "Rh", "Rh", "Rh", "Rh", "Rh"], "positions_A": [[-7.427, 15.07, 16.342], [-5.435, 16.891, 19.349], [-7.418, 14.967, 18.98], [-5.444, 17.495, 16.643], [-4.707, 8.399, 16.52], [-1.24, 12.367, 19.426], [-3.105, 10.389, 19.741], [-3.008, 11.164, 16.092], [-4.036, 14.136, 16.358], [-1.272, 16.361, 19.366], [-3.764, 13.955, 18.915], [-2.088, 16.286, 16.798], [0.422, 5.405, 16.83], [2.835, 7.491, 19.614], [1.006, 5.453, 19.542], [2.64, 7.97, 16.868], [0.507, 9.868, 16.381], [2.696, 12.78, 19.446], [0.586, 10.079, 18.992], [2.793, 12.098, 16.727], [-8.998, 7.622, 14.79], [-9.922, 10.05, 14.435], [-4.456, 3.768, 14.513], [-5.42, 6.218, 14.523], [-6.422, 8.665, 14.56], [-7.365, 11.109, 14.415], [0.011, -0.027, 14.501], [-1.019, 2.414, 14.622], [-1.903, 4.859, 14.408], [-2.897, 7.285, 14.793], [-3.867, 9.685, 14.42], [1.52, 3.476, 14.623], [0.646, 5.894, 14.354], [-5.604, 10.385, 12.619], [-10.728, 8.308, 12.619], [-1.121, 6.577, 12.619], [-2.082, 9.0, 12.619], [-7.205, 6.924, 12.619], [-8.166, 9.347, 12.619], [-9.127, 11.77, 12.619], [2.402, 5.193, 12.619], [-2.722, 3.116, 12.619], [-3.683, 5.539, 12.619], [-4.644, 7.962, 12.619], [0.801, 1.731, 12.619], [-0.16, 4.154, 12.619], [-6.405, 8.654, 10.732], [-7.366, 11.078, 10.732], [-1.921, 4.846, 10.732], [-2.882, 7.27, 10.732], [-3.843, 9.693, 10.732], [-8.967, 7.616, 10.732], [-9.928, 10.039, 10.732], [1.601, 3.462, 10.732], [0.64, 5.885, 10.732], [-4.483, 3.808, 10.732], [-5.444, 6.231, 10.732], [-8.326, 13.501, 10.732], [-0.961, 2.423, 10.732], [-7.205, 6.924, 8.83], [-8.166, 9.347, 8.83], [-2.722, 3.116, 8.83], [-3.683, 5.539, 8.83], [-4.644, 7.962, 8.83], [-5.604, 10.385, 8.83], [-10.728, 8.308, 8.83], [0.801, 1.731, 8.83], [-0.16, 4.154, 8.83], [-1.121, 6.577, 8.83], [-2.082, 9.0, 8.83], [-9.127, 11.77, 8.83], [2.402, 5.193, 8.83], [-3.843, 9.693, 7.016], [-8.967, 7.616, 7.016], [0.64, 5.885, 7.016], [-4.483, 3.808, 7.016], [-5.444, 6.231, 7.016], [-6.405, 8.654, 7.016], [-7.366, 11.078, 7.016], [-12.489, 9.0, 7.016], [-0.961, 2.423, 7.016], [-1.921, 4.846, 7.016], [-2.882, 7.27, 7.016], [-9.928, 10.039, 7.016], [1.601, 3.462, 7.016]]}}, {"contact_thickness": "6 planes", "contact_strains": [0.0325, -0.0269], "area_A2": 93.68, "weight": 0.5, "values": {"electron_barrier_eV": 0.381, "hole_barrier_eV": 1.164, "work_function_of_slab_underside_eV": 5.19, "vacuum_level_change_on_adding_sheet_eV": -1.198, "rigid_work_of_separation_J_per_m2": 3.182, "spacing_between_outer_planes_A": 1.952}, "largest_force_eV_per_A": 0.031, "structure_from_learned_potential": {"cell_A": [[4.163, 4.5, 0.0], [-12.489, 9.0, 0.0], [0.0, 0.0, 28.611]], "symbols": ["Sn", "Sn", "Se", "Se", "Sn", "Sn", "Se", "Se", "Sn", "Sn", "Se", "Se", "Sn", "Sn", "Se", "Se", "Sn", "Sn", "Se", "Se", "Rh", "Rh", "Rh", "Rh", "Rh", "Rh", "Rh", "Rh", "Rh", "Rh", "Rh", "Rh", "Rh", "Rh", "Rh", "Rh", "Rh", "Rh", "Rh", "Rh", "Rh", "Rh", "Rh", "Rh", "Rh", "Rh", "Rh", "Rh", "Rh", "Rh", "Rh", "Rh", "Rh", "Rh", "Rh", "Rh", "Rh", "Rh", "Rh", "Rh", "Rh", "Rh", "Rh", "Rh", "Rh", "Rh", "Rh", "Rh", "Rh", "Rh", "Rh", "Rh", "Rh", "Rh", "Rh", "Rh", "Rh", "Rh", "Rh", "Rh", "Rh", "Rh", "Rh", "Rh", "Rh", "Rh", "Rh", "Rh", "Rh", "Rh", "Rh", "Rh", "Rh", "Rh", "Rh", "Rh", "Rh", "Rh"], "positions_A": [[-11.932, 14.604, 18.764], [-9.787, 16.836, 21.469], [-11.745, 14.925, 21.49], [-9.8, 17.155, 18.678], [-8.255, 9.445, 18.23], [-5.866, 12.114, 21.29], [-8.168, 9.657, 20.873], [-6.004, 11.534, 18.561], [-7.452, 15.067, 18.251], [-5.43, 16.556, 21.262], [-7.672, 15.025, 20.917], [-5.486, 17.46, 18.618], [-3.699, 5.506, 18.359], [-1.399, 7.753, 21.453], [-3.909, 5.404, 21.187], [-1.62, 7.698, 18.628], [-4.002, 9.53, 18.793], [-1.768, 11.85, 21.511], [-3.894, 10.19, 21.611], [-1.784, 11.954, 18.662], [-8.941, 7.586, 16.458], [-9.933, 10.036, 16.34], [-4.489, 3.781, 16.48], [-5.48, 6.22, 16.415], [-6.372, 8.661, 16.444], [-7.339, 11.115, 16.431], [-0.052, -0.047, 16.413], [-0.988, 2.425, 16.506], [-1.904, 4.854, 16.361], [-2.914, 7.273, 16.454], [-3.832, 9.692, 16.257], [1.57, 3.478, 16.488], [0.648, 5.896, 16.257], [-5.604, 10.385, 14.515], [-10.728, 8.308, 14.515], [-1.121, 6.577, 14.515], [-2.082, 9.0, 14.515], [-7.205, 6.924, 14.515], [-8.166, 9.347, 14.515], [-9.127, 11.77, 14.515], [2.402, 5.193, 14.515], [-2.722, 3.116, 14.515], [-3.683, 5.539, 14.515], [-4.644, 7.962, 14.515], [0.801, 1.731, 14.515], [-0.16, 4.154, 14.515], [-6.405, 8.654, 12.624], [-7.366, 11.078, 12.624], [-1.921, 4.846, 12.624], [-2.882, 7.27, 12.624], [-3.843, 9.693, 12.624], [-8.967, 7.616, 12.624], [-9.928, 10.039, 12.624], [1.601, 3.462, 12.624], [0.64, 5.885, 12.624], [-4.483, 3.808, 12.624], [-5.444, 6.231, 12.624], [-8.326, 13.501, 12.624], [-0.961, 2.423, 12.624], [-7.205, 6.924, 10.712], [-8.166, 9.347, 10.712], [-2.722, 3.116, 10.712], [-3.683, 5.539, 10.712], [-4.644, 7.962, 10.712], [-5.604, 10.385, 10.712], [-10.728, 8.308, 10.712], [0.801, 1.731, 10.712], [-0.16, 4.154, 10.712], [-1.121, 6.577, 10.712], [-2.082, 9.0, 10.712], [-9.127, 11.77, 10.712], [2.402, 5.193, 10.712], [-3.843, 9.693, 8.814], [-8.967, 7.616, 8.814], [0.64, 5.885, 8.814], [-4.483, 3.808, 8.814], [-5.444, 6.231, 8.814], [-6.405, 8.654, 8.814], [-7.366, 11.078, 8.814], [-12.489, 9.0, 8.814], [-0.961, 2.423, 8.814], [-1.921, 4.846, 8.814], [-2.882, 7.27, 8.814], [-9.928, 10.039, 8.814], [1.601, 3.462, 8.814], [-4.644, 7.962, 7.0], [-5.604, 10.385, 7.0], [-0.16, 4.154, 7.0], [-1.121, 6.577, 7.0], [-2.082, 9.0, 7.0], [-7.205, 6.924, 7.0], [-8.166, 9.347, 7.0], [-9.127, 11.77, 7.0], [2.402, 5.193, 7.0], [-2.722, 3.116, 7.0], [-3.683, 5.539, 7.0], [-10.728, 8.308, 7.0], [0.801, 1.731, 7.0]]}, "structure_after_dft": {"cell_A": [[4.163, 4.5, 0.0], [-12.489, 9.0, 0.0], [0.0, 0.0, 28.611]], "symbols": ["Sn", "Sn", "Se", "Se", "Sn", "Sn", "Se", "Se", "Sn", "Sn", "Se", "Se", "Sn", "Sn", "Se", "Se", "Sn", "Sn", "Se", "Se", "Rh", "Rh", "Rh", "Rh", "Rh", "Rh", "Rh", "Rh", "Rh", "Rh", "Rh", "Rh", "Rh", "Rh", "Rh", "Rh", "Rh", "Rh", "Rh", "Rh", "Rh", "Rh", "Rh", "Rh", "Rh", "Rh", "Rh", "Rh", "Rh", "Rh", "Rh", "Rh", "Rh", "Rh", "Rh", "Rh", "Rh", "Rh", "Rh", "Rh", "Rh", "Rh", "Rh", "Rh", "Rh", "Rh", "Rh", "Rh", "Rh", "Rh", "Rh", "Rh", "Rh", "Rh", "Rh", "Rh", "Rh", "Rh", "Rh", "Rh", "Rh", "Rh", "Rh", "Rh", "Rh", "Rh", "Rh", "Rh", "Rh", "Rh", "Rh", "Rh", "Rh", "Rh", "Rh", "Rh", "Rh", "Rh"], "positions_A": [[-12.078, 14.407, 18.727], [-9.652, 16.5, 21.505], [-11.475, 14.448, 21.437], [-9.847, 16.962, 18.757], [-8.208, 9.63, 18.256], [-5.433, 11.844, 21.253], [-7.921, 9.44, 20.812], [-6.249, 11.783, 18.685], [-7.421, 15.078, 18.241], [-5.426, 16.904, 21.246], [-7.406, 14.975, 20.878], [-5.447, 17.511, 18.538], [-3.657, 5.378, 18.275], [-1.44, 8.268, 21.342], [-3.561, 5.581, 20.887], [-1.376, 7.596, 18.626], [-4.704, 8.4, 18.42], [-1.256, 12.353, 21.321], [-3.114, 10.349, 21.628], [-3.005, 11.176, 17.983], [-8.997, 7.62, 16.676], [-9.925, 10.048, 16.331], [-4.457, 3.77, 16.419], [-5.421, 6.219, 16.423], [-6.418, 8.67, 16.461], [-7.366, 11.108, 16.324], [0.012, -0.024, 16.41], [-1.014, 2.411, 16.499], [-1.897, 4.861, 16.321], [-2.902, 7.287, 16.661], [-3.869, 9.685, 16.324], [1.529, 3.474, 16.515], [0.646, 5.895, 16.253], [-5.604, 10.385, 14.511], [-10.728, 8.308, 14.511], [-1.121, 6.577, 14.511], [-2.082, 9.0, 14.511], [-7.205, 6.924, 14.511], [-8.166, 9.347, 14.511], [-9.127, 11.77, 14.511], [2.402, 5.193, 14.511], [-2.722, 3.116, 14.511], [-3.683, 5.539, 14.511], [-4.644, 7.962, 14.511], [0.801, 1.731, 14.511], [-0.16, 4.154, 14.511], [-6.405, 8.654, 12.644], [-7.366, 11.078, 12.644], [-1.921, 4.846, 12.644], [-2.882, 7.27, 12.644], [-3.843, 9.693, 12.644], [-8.967, 7.616, 12.644], [-9.928, 10.039, 12.644], [1.601, 3.462, 12.644], [0.64, 5.885, 12.644], [-4.483, 3.808, 12.644], [-5.444, 6.231, 12.644], [-8.326, 13.501, 12.644], [-0.961, 2.423, 12.644], [-7.205, 6.924, 10.739], [-8.166, 9.347, 10.739], [-2.722, 3.116, 10.739], [-3.683, 5.539, 10.739], [-4.644, 7.962, 10.739], [-5.604, 10.385, 10.739], [-10.728, 8.308, 10.739], [0.801, 1.731, 10.739], [-0.16, 4.154, 10.739], [-1.121, 6.577, 10.739], [-2.082, 9.0, 10.739], [-9.127, 11.77, 10.739], [2.402, 5.193, 10.739], [-3.843, 9.693, 8.844], [-8.967, 7.616, 8.844], [0.64, 5.885, 8.844], [-4.483, 3.808, 8.844], [-5.444, 6.231, 8.844], [-6.405, 8.654, 8.844], [-7.366, 11.078, 8.844], [-12.489, 9.0, 8.844], [-0.961, 2.423, 8.844], [-1.921, 4.846, 8.844], [-2.882, 7.27, 8.844], [-9.928, 10.039, 8.844], [1.601, 3.462, 8.844], [-4.644, 7.962, 7.035], [-5.604, 10.385, 7.035], [-0.16, 4.154, 7.035], [-1.121, 6.577, 7.035], [-2.082, 9.0, 7.035], [-7.205, 6.924, 7.035], [-8.166, 9.347, 7.035], [-9.127, 11.77, 7.035], [2.402, 5.193, 7.035], [-2.722, 3.116, 7.035], [-3.683, 5.539, 7.035], [-10.728, 8.308, 7.035], [0.801, 1.731, 7.035]]}}], "notes_on_the_results": {"notes": ["a bond in the sheet has changed by over 10%, so the barriers only say where the free sheet's edges would lie"]}, "run_times": ["starting structure from the learned potential PET-MAD, 2 runs (85 to 98 atoms): 144 to 160 s each on 16 vCPUs (AMD EPYC).", "r²SCAN+rVV10 relaxation in our DFT code, 2 runs (85 atoms): 1,023 to 3,467 s each on 16 vCPUs (AMD EPYC).", "r²SCAN+rVV10 single point in our DFT code, 2 runs (85 to 98 atoms): 215 to 248 s each on 60 vCPUs (AMD EPYC, Intel Xeon).", "r²SCAN+rVV10 single points on the whole and its two parts in our DFT code (85 atoms): 348 s on 16 vCPUs (AMD EPYC).", "r²SCAN+rVV10 relaxation in our DFT code, 2 runs (98 atoms): 759 to 2,821 s each on 60 vCPUs (AMD EPYC, Intel Xeon).", "r²SCAN+rVV10 single points on the whole and its two parts in our DFT code (98 atoms): 321 s on 60 vCPUs (AMD EPYC)."]}